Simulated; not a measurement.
{"formula": "Ir2B", "space_group": "Fdd2", "property": "electric field gradients and quadrupole couplings", "method": {"name": "r²SCAN", "program": "dft", "known_error": "These runs use's own PAW data, which differ from the ground state's."}, "notes": ["The gradients are for atoms at rest. Vzz is the tensor's principal value of largest size. A coupling is the size of eQVzz/h, for the isotope's tabulated quadrupole moment Q (Stone, IAEA, INDC(NDS)-0833, 2021). A site's number counts its element's sites in the structure's order.", "Spin–orbit coupling is left out, which can move the gradients at and beside Ir. In our tests it moved some heavy elements' by next to nothing, and Bi's in Bi₂Se₃ by over half."], "caution": "Some of these results are doubtful; see the notes after them.", "values": {"sites": {"Ir1": {"Vzz_1e21_V_per_m2": 9.93, "asymmetry": 0.44, "Vzz_axis": "at 56° to its shortest bond (to B)", "isotope": "191Ir", "quadrupole_coupling_size_MHz": 196, "highest_NQR_line_MHz": 101}, "Ir2": {"Vzz_1e21_V_per_m2": -12.5, "asymmetry": 0.92, "Vzz_axis": "at 18° to its shortest bond (to B)", "isotope": "191Ir", "quadrupole_coupling_size_MHz": 246, "highest_NQR_line_MHz": 139}, "B": {"Vzz_1e21_V_per_m2": -0.48, "asymmetry": 0.6, "isotope": "11B", "quadrupole_coupling_size_MHz": 0.47, "highest_NQR_line_MHz": 0.249}}}, "structure": {"cell": {"a": 8.612, "b": 10.273, "c": 6.616}, "sites": [["Ir", "16b", 0.0158, 0.1307, 0], ["Ir", "16b", 0.0651, 0.1145, 0.5737], ["B", "16b", 0.0475, 0.2263, 0.2825]], "relaxed_in": "r²SCAN", "starting_structure": "a calculated one from the Alexandria database"}, "ground_state": {"method": "r²SCAN", "program": "dft", "energy_above_hull_meV_per_atom": 86, "magnetic_order": "none"}, "notes_on_the_results": {"notes": ["By Löwdin's projections in the DFT code, Ir1's d orbitals hold 7.82 electrons, and dxy + dx²−y² − (dxz + dyz)/2 − dz² is −0.01, with z along the axis of Vzz; Ir2's d orbitals hold 7.87 electrons, and dxy + dx²−y² − (dxz + dyz)/2 − dz² is +0.02, with z along the axis of Vzz. These counts move charge from anions to cations, so they compare only between sites with like neighbours, and to about 0.03 electron. A positive imbalance makes Vzz more positive, but uneven p orbitals, which aren't counted, often outweigh it.", "The gradient at Ir1 and Ir2 is less sure than the known error says.", "At B, a coarser mesh of k-points may change the gradient by up to a quarter, or by 0.04 × 10²¹ V/m² where it is small.", "Where the asymmetry is near 1, Vzz's sign and axis say little.", "The remaining notes are on the crystal's structure and ground state.", "The crystal lies 86 meV per atom above another structure of this formula, one from our own calculations in space group P2_1/m."]}, "run_times": {"this_property": ["r²SCAN single point with electric field gradients (12 atoms, 1,536 k-points): 1.8 min on 4 vCPUs (Intel Xeon).", "r²SCAN single point with electric field gradients on a coarser k-mesh as a check (12 atoms, 576 k-points): 32 s on 4 vCPUs (Intel Xeon).", "r²SCAN single point (12 atoms, 576 k-points): 53 s on 4 vCPUs (AMD EPYC).", "Together these used 13 vCPU-minutes."]}}